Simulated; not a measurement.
{"formula": "InGa6", "space_group": "P4/nbm", "property": "electric field gradients and quadrupole couplings", "method": {"name": "r²SCAN", "program": "dft", "known_error": "In our tests on 74 crystals, 83 quadrupole couplings of various elements lay typically 10% from the measured ones, and within 25% four times in five, though small ones can be far off."}, "notes": ["The gradients are for atoms at rest. Vzz is the tensor's principal value of largest size. A coupling is the size of eQVzz/h, for the isotope's tabulated quadrupole moment Q (Stone, IAEA, INDC(NDS)-0833, 2021). A site's number counts its element's sites in the structure's order.", "Spin–orbit coupling is left out, which can move the gradients at and beside In. In our tests it moved some heavy elements' by next to nothing, and Bi's in Bi₂Se₃ by over half."], "caution": "Some of these results are doubtful; see the notes after them.", "values": {"sites": {"In": {"Vzz_1e21_V_per_m2": -0.9, "asymmetry": 0.0, "isotope": "115In", "quadrupole_coupling_size_MHz": 16.8, "highest_NQR_line_MHz": 2.8}, "Ga1": {"Vzz_1e21_V_per_m2": -4.02, "asymmetry": 0.0, "Vzz_axis": "along c (towards a neighbouring Ga)", "isotope": "69Ga", "quadrupole_coupling_size_MHz": 16.6, "highest_NQR_line_MHz": 8.32}, "Ga2": {"Vzz_1e21_V_per_m2": -4.18, "asymmetry": 0.55, "Vzz_axis": "towards a neighbouring Ga", "isotope": "69Ga", "quadrupole_coupling_size_MHz": 17.3, "highest_NQR_line_MHz": 9.07}}}, "structure": {"origin_choice": 2, "cell": {"a": 5.921, "c": 7.814}, "sites": [["In", "2c", 0.75, 0.25, 0], ["Ga", "4g", 0.25, 0.25, 0.1624], ["Ga", "8m", 0.0794, 0.9206, 0.3567]], "relaxed_in": "r²SCAN", "starting_structure": "a calculated one from the Alexandria database"}, "ground_state": {"method": "r²SCAN", "program": "dft", "energy_above_hull_meV_per_atom": 75, "magnetic_order": "none"}, "notes_on_the_results": {"notes": ["By Löwdin's projections, Ga1's p orbital along the axis of Vzz holds 0.73 electrons, and the two across it 0.67 each on average; Ga2's p orbital along the axis of Vzz holds 0.68 electrons, and the two across it 0.58 each on average. These counts move charge from anions to cations, so they compare only between sites with like neighbours, and to about 0.03 electron. In our tests an imbalance of under 0.2 electron followed the gradient poorly.", "At In, a coarser mesh of k-points may change the gradient by up to a quarter, or by 0.04 × 10²¹ V/m² where it is small."]}, "run_times": {"this_property": ["r²SCAN single point with electric field gradients (14 atoms, 720 k-points): 14 s on 16 vCPUs (AMD EPYC).", "r²SCAN single point with electric field gradients (14 atoms, 360 k-points): 23 s on 4 vCPUs (AMD EPYC).", "r²SCAN single point (14 atoms, 360 k-points): 42 s on 4 vCPUs (AMD EPYC).", "Together these used 8.1 vCPU-minutes."]}}